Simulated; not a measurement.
{"formula": "K6OBr2Cl2", "space_group": "C2/m", "property": "orbital make-up of the electronic states", "method": {"name": "r²SCAN+rVV10, with Löwdin's projections of the states", "program": "our DFT code", "known_error": "In our tests on 61 crystals, our DFT code and VASP agreed within 0.05 eV on a centre and 1 point on a share nine times in ten, but another choice of orbitals often changes a share by 10 to 60% of itself, and typically moves a centre by 0.1 eV, or by 0.3 for an early metal's d and 0.7 for a metal's p."}, "notes": ["Our DFT code projects the states on free atoms' orbitals, made orthogonal by Löwdin's method, and our own script averages over energy, so counts and shares are approximate.", "A shell's centre is the mean energy of the middle 80% of its filled states, over all its element's atoms, and its marks are the means around their 10% and 90% points. Its count includes its share of the bonds, so a formally empty shell has one too.", "What a shell has below the lowest energy that is counted, as in the 2s bands of N, O and F, is left out, so its count can be short.", "Energies are from the valence-band top, and states are counted down to −12 eV, or −17 for K 3p. A shell may have gaps between its marks, so its centre is a mean and needn't be a level. Weight in a distant band can pull a mark far out, and the centre too.", "The shares of the highest filled and the lowest empty state are means over any states that are degenerate with them. Those within 0.3 eV can differ, since a flatter band nearby can outweigh that state.", "These states are calculated without spin–orbit coupling, which would split Br 4p.", "The remaining notes are on the crystal's structure and ground state.", "The gap in r²SCAN+rVV10 is typically 20 to 30% too narrow, by our tests."], "caution": "Some of these results are doubtful; see the notes after them.", "values": {"filled_shells": {"K 3p": {"electrons_per_atom": 6.0, "centre_eV": -13.63, "lower_mark_eV": -13.9, "upper_mark_eV": -13.3}, "O 2p": {"electrons_per_atom": 5.4, "centre_eV": -0.06, "lower_mark_eV": -0.1, "upper_mark_eV": 0.0}, "Br 4p": {"electrons_per_atom": 5.7, "centre_eV": -2.92, "lower_mark_eV": -3.3, "upper_mark_eV": -2.6}, "Cl 3p": {"electrons_per_atom": 5.8, "centre_eV": -3.52, "lower_mark_eV": -3.8, "upper_mark_eV": -3.1}}, "shares_within_0.3_eV_of_the_valence_band_top_percent": {"O 2p": 90, "the rest": 10}, "shares_within_0.3_eV_of_the_conduction_band_bottom_percent": {"O 2p": 1, "Br 4p": 1, "Cl 3p": 1, "the rest": 97}, "shares_of_the_highest_filled_state_percent": {"O 2p": 91, "the rest": 9}, "shares_of_the_lowest_empty_state_percent": {"the rest": 100}}, "structure": {"cell": {"a": 7.776, "b": 12.718, "c": 7.76, "beta": 109.79}, "sites": [["K", "4i", 0.1991, 0, 0.7944], ["K", "8j", 0.2095, 0.1513, 0.2031], ["O", "2a", 0, 0, 0], ["Br", "4h", 0, 0.1829, 0.5], ["Cl", "4g", 0, 0.3428, 0]], "relaxed_in": "r²SCAN+rVV10", "starting_structure": "a calculated one from the Alexandria database"}, "ground_state": {"method": "r²SCAN+rVV10", "program": "our DFT code", "energy_above_hull_meV_per_atom": 42, "magnetic_order": "none"}, "notes_on_the_results": {"notes": ["The highest energy at which K 3p holds most of the states is −13.02 eV, and the next band begins 9.15 eV above that.", "The rest of the states lies in shells that aren't named, such as most elements' outer s, or in no orbital, as between the atoms. At the conduction-band bottom it is so large that the named shells are a poor description. Most metals' empty p shells aren't projected on, so their neighbours' counts and shares take in part of that weight."]}, "run_times": {"this_property": ["Our DFT code, r²SCAN+rVV10 single point with density of states (11 atoms, 4×4×4 k-mesh, 648-point k-mesh for the density of states): 29 s on 16 vCPUs (Intel Xeon)."]}}